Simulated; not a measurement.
{"formula": "Hf2Ag", "space_group": "I4/mmm", "property": "dilute substitutional solute", "of": {"solute": "As"}, "method": {"name": "r²SCAN supercell, relaxed in a fixed cell and corrected for its strain", "program": "dft", "known_error": "In pure non-magnetic metals, plain r²SCAN missed 22 measured heats of solution by 0.13 eV on average and up to 0.5, 32 changes of volume by 0.6 Å³ and up to 3.8, with transition metals' the worst, and 18 bindings with a vacancy by 0.07 eV and up to 0.2, and all three heats at saturation were 0.3 to 0.7 eV too high; no compound was checked."}, "notes": ["One atom of As took the place of one of Ag or Hf in a supercell of 54 atoms that repeats every 9.6 Å, and the atoms were relaxed in the fixed cell. Each of two unlike sites was calculated.", "The values leave out spin–orbit coupling."], "values": {"replaces": "Ag", "heat_of_solution_from_its_element_eV": -1.55, "chemical_potential_of_the_replaced_atom_for_that_heat_from_its_element_eV": -0.32, "heat_of_solution_at_saturation_eV": 1.23, "change_of_volume_Å3_per_solute_atom": -1.3}, "structure": {"cell": {"a": 3.206, "c": 11.943}, "sites": [["Hf", "4e", 0, 0, 0.3353], ["Ag", "2a", 0, 0, 0]], "relaxed_in": "r²SCAN", "starting_structure": "a calculated one from the Materials Project"}, "ground_state": {"method": "r²SCAN", "program": "dft", "energy_above_hull_meV_per_atom": 0, "magnetic_order": "none"}, "notes_on_the_results": {"notes": ["Its heat of solution on Ag is −1.55 eV, counted from black As (space group Cmce, not its usual form), so dissolving it gives off heat. That is for the growth of the host that favours the solute most, with a chemical potential, counted from the element at 0 K, of −0.32 eV for Ag, in equilibrium with elemental Hf. The heat would be −0.21 eV on Hf, in the growth that favours each. So those differences needn't be site preferences. The As prefers the site of Ag to that of Hf by 1.44 eV where the host is grown poorest in Ag, and the site of Ag to that of Hf by 1.15 eV where it is poorest in Hf. At saturation the heat on Ag is 1.23 eV, with chemical potentials, counted from the elements at 0 K, of −2.59 eV for As and −0.12 eV for Ag, in equilibrium with solid HfAg from the Materials Project and solid Hf₃As from the Materials Project. The higher the heat at saturation, the less dissolves.", "With the As on Ag, relaxing moves the nearest atoms: 8 Hf by 0.03 Å inwards; 4 Ag by 0.10 Å outwards. The As stays on the site, and as nearest neighbours has 8 Hf at 2.97 Å and 4 Ag at 3.31 Å. By the cell's stress and the host's bulk modulus, each atom of As would shrink the crystal by 1.3 Å³, or 6% of a mean atom's volume. This state has no moments, and no run started with one on the solute.", "On Hf the As would change the volume by −5.8 Å³, and has 8 Hf at 2.82 to 3.16 Å and 4 Ag at 3.31 Å.", "No site between the atoms was calculated. Each cell was relaxed again after the As had been pushed 0.3 Å off its place, so that no symmetry could hold it. That gained no more than 0.02 eV. A lower form may still have been missed. Zero-point motion and the entropy of vibrations are left out."]}, "run_times": {"this_property": ["Choice of a supercell: 3 s on 16 vCPUs (AMD EPYC).", "r²SCAN single point, 3 runs (3 atoms, 2,700 k-points): 12 to 16 s each on 4 vCPUs, summing to 41 s.", "r²SCAN single point, 4 runs (54 atoms): from 53 s (3×3×3 k-mesh, spin-polarised) to 2.9 min (150 k-points) on 16 vCPUs (AMD EPYC), summing to 6.8 min.", "r²SCAN relaxation in a fixed cell, 6 runs (54 atoms, 3×3×3 k-mesh): from 25 s (4 steps) to 3.8 min (5 steps) on 16 vCPUs (AMD EPYC), summing to 11 min.", "Together these used 4.8 vCPU-hours.", "Its runs, timed or not, include those on the perfect crystal, but not any shared ones behind its elements' energies and its competing phases."]}}